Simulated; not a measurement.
{"formula": "Ba2In2Sn5", "space_group": "P4/mmm", "property": "electric field gradients and quadrupole couplings", "method": {"name": "r²SCAN", "program": "dft", "known_error": "In our tests on 74 crystals, 83 quadrupole couplings of various elements lay typically 10% from the measured ones, and within 25% four times in five, though small ones can be far off."}, "notes": ["The gradients are for atoms at rest. Vzz is the tensor's principal value of largest size. A coupling is the size of eQVzz/h, for the isotope's tabulated quadrupole moment Q (Stone, IAEA, INDC(NDS)-0833, 2021). A site's number counts its element's sites in the structure's order.", "Spin–orbit coupling is left out, which can move the gradients at and beside In and Sn. In our tests it moved some heavy elements' by next to nothing, and Bi's in Bi₂Se₃ by over half.", "At Ba1, Ba2, Sn1 and Sn2, a coarser mesh of k-points may change the gradient by up to a quarter, or by 0.04 × 10²¹ V/m² where it is small.", "The remaining notes are on the crystal's structure and ground state.", "r²SCAN puts grey tin, the reference for Sn, about 0.1 eV per atom too far below white tin, the metal (against the real difference in Mehl et al., arXiv:2010.07168). So a metal's formation energy can be about 0.1 eV too high for each Sn atom, as our fit to measured intermetallics also finds, with a wide scatter. That changes its energy above the hull only where elemental Sn is a competing phase."], "values": {"sites": {"Ba1": {"Vzz_1e21_V_per_m2": -1.81, "asymmetry": 0.0, "isotope": "137Ba", "quadrupole_coupling_size_MHz": 10.3, "highest_NQR_line_MHz": 5.17}, "Ba2": {"Vzz_1e21_V_per_m2": -0.11, "asymmetry": 0.0, "isotope": "137Ba", "quadrupole_coupling_size_MHz": 0.65, "highest_NQR_line_MHz": 0.325}, "In": {"Vzz_1e21_V_per_m2": -2.33, "asymmetry": 0.0, "Vzz_axis": "along c (towards a neighbouring In)", "isotope": "115In", "quadrupole_coupling_size_MHz": 43.5, "highest_NQR_line_MHz": 7.26}, "Sn1": {"Vzz_1e21_V_per_m2": 18.2, "asymmetry": 0.0}, "Sn2": {"Vzz_1e21_V_per_m2": -11.4, "asymmetry": 0.31}}}, "structure": {"cell": {"a": 5.016, "c": 11.138}, "sites": [["Ba", "1a", 0, 0, 0], ["Ba", "1b", 0, 0, 0.5], ["In", "2h", 0.5, 0.5, 0.3733], ["Sn", "1c", 0.5, 0.5, 0], ["Sn", "4i", 0, 0.5, 0.2256]], "relaxed_in": "r²SCAN", "starting_structure": "a calculated one from the Alexandria database"}, "ground_state": {"method": "r²SCAN", "program": "dft", "energy_above_hull_meV_per_atom": 114, "magnetic_order": "none"}, "notes_on_the_results": {"notes": ["By Löwdin's projections, In's p orbital along the axis of Vzz holds 0.70 electrons, and the two across it 0.69 each on average. These counts move charge from anions to cations, so they compare only between sites with like neighbours, and to about 0.03 electron. In our tests an imbalance of under 0.2 electron followed the gradient poorly."]}, "run_times": {"this_property": ["r²SCAN single point with electric field gradients (9 atoms, 1,440 k-points): 17 s on 16 vCPUs (AMD EPYC).", "r²SCAN single point with electric field gradients (9 atoms, 648 k-points): 26 s on 4 vCPUs (AMD EPYC).", "r²SCAN single point (9 atoms, 294 k-points): 26 s on 4 vCPUs (Intel Xeon).", "Together these used 8.0 vCPU-minutes."]}}